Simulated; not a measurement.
{"formula": "Ta3MnRu4", "space_group": "Pmmm", "property": "surface energy and work function", "of": {"face": "(0 1 1)", "terminations": ["MnRu, with TaRu at 1.01 Å beneath it as cut", "TaRu, with TaRu at 0.95 Å and TaRu at 1.90 Å beneath it as cut"]}, "method": {"name": "r²SCAN on a slab", "program": "dft", "known_error": "In our r²SCAN tests on four faces of Fe and Ni, work functions were 0.25 to 1.0 eV too low, and Fe's mean surface energy matched measurement; other magnets' are untested."}, "notes": ["The slab was started in the crystal's magnetic order, and no other was tried at the face.", "The surface stress is rough: in our test on one face of a metal, it went from 0.8 to 1.9 N/m with the mesh and the thickness.", "The moments are sizes, for each element's outermost atoms, however deep those lie. Each is within a sphere whose radius is about 0.4 of its atom's shortest bond, so a change in that bond at the face changes the value by that alone.", "The cut breaks 25.6 Ta–Ru (2.71 to 2.79 Å), 12.8 Mn–Ru (2.71 to 2.74 Å), 12.8 Ru–Ru (3.07 to 3.12 Å), 6.4 Ta–Mn (3.03 Å) and 6.4 Ta–Ta (3.17 Å) bonds per nm², for the two new faces together.", "The slab's two sides differ, so its energy and stress are their means, and any pair of numbers is in the order of the terminations.", "The slab is bare and stoichiometric. A learned potential (PET-OMat) chose its cut and starting positions, from which r²SCAN relaxed it, with its middle held. A reconstruction may have been missed, and no other thickness was tried.", "The values leave out spin–orbit coupling.", "The remaining notes are on the crystal's structure and ground state.", "r²SCAN can give a metal moments that are too large, or that the real one lacks, and can choose the wrong order."], "structure": {"cell": {"a": 3.196, "b": 4.386, "c": 8.735}, "sites": [["Ta", "1a", 0, 0, 0], ["Ta", "2r", 0, 0.5, 0.2614], ["Mn", "1c", 0, 0, 0.5], ["Ru", "1f", 0.5, 0.5, 0], ["Ru", "1h", 0.5, 0.5, 0.5], ["Ru", "2s", 0.5, 0, 0.2455]], "relaxed_in": "r²SCAN", "starting_structure": "a calculated one from the Alexandria database", "slab": {"atoms": 48, "thickness_A": 11.8, "surface_cell": {"a": 3.2, "b": 19.55, "gamma": 90.0}}}, "values": {"mean_surface_energy_J_per_m2": 2.72, "work_function_eV": [3.84, 4.1], "mean_tensile_surface_stress_averaged_over_directions_N_per_m": 2.4, "outer_atoms_move_out_from_slab_middle_A": [{"Ru": -0.2, "Mn": -0.01}, {"Ta": -0.16, "Ru": -0.24}], "moment_within_spheres_of_topmost_atoms_μB": [{"Mn": 4.21, "Ru": 0.04}, {"Mn": 3.86, "Ru": 0.0}], "their_moment_within_spheres_in_the_crystal_μB": [{"Mn": 3.95, "Ru": 0.16}, {"Mn": 3.95, "Ru": 0.3}]}, "ground_state": {"method": "r²SCAN", "program": "dft", "energy_above_hull_meV_per_atom": 5, "magnetic_order": "ferrimagnetic", "kind_of_order_is_decided_in_this_method": false}, "notes_on_the_results": {"notes": ["Another cut of this face gives 2.73 J/m², as the mean of its two sides."]}, "run_times": {"this_property": ["The learned potential PET-OMat, first guess at the structure, which DFT may not use (16 atoms): 9 s on 4 vCPUs (Intel Xeon).", "The learned potential PET-OMat, screening and relaxations of candidate slabs, 3 runs (at most 96 atoms): from 27 s (1 face) to 92 s (12 faces) on 16 vCPUs, summing to 2.8 min.", "r²SCAN relaxation in a fixed cell, 4 runs (spin-polarised, cell with vacuum): from 2.5 min (48 atoms, 36 k-points, 5 steps) to 15 min (48 atoms, 24 k-points, 7 steps) on 16 vCPUs, summing to 27 min.", "r²SCAN single point, 7 runs (spin-polarised): from 59 s (16 atoms, 221 k-points, cell with vacuum) to 13 min (48 atoms, 51 k-points, cell with vacuum) on 16 vCPUs, summing to 30 min.", "Together these used 16 vCPU-hours.", "These runs were for 4 cuts of its faces together."]}}